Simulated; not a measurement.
{"material": "amorphous Hf₀.₆Sc₀.₄O₁.₈ on InP", "family": "amorphous insulators on silicon, germanium and other cubic channels", "design": {"channel": "InP", "host": "Hf", "guest": "Sc", "share": 0.4, "nitrogen": 0}, "what": "one periodic stack of amorphous Hf₀.₆Sc₀.₄O₁.₈ and InP(001), with two interfaces", "formula": "Hf30In48Sc20O102P40", "method": "A stack is periodic, with two abrupt interfaces on InP(001), and has no native oxide, interlayer, hydrogen or fixed charge. Both of the channel's faces end in In. The insulator has just enough extra anions to take the electrons of the faces' cut bonds. The insulator was melted and quenched between the faces by the learned potential PET-MAD, with every mass set to 25 u, under restraints that keep the channel whole, its back bonds free of anions, the anions apart and the film unpolarised. Then r²SCAN relaxed it for up to about eight steps at one k-point, with the channel's inner planes held, and lined up the two sides by the potentials at their atoms. The insulator's edges are medians over 6 cells of the glass alone, which PET-MAD quenched and r²SCAN relaxed. They are from PBE0 with 1/ε∞ of exact exchange, in one snapshot of PET-MAD's zero-point and 300 K vibrations. The channel's edges are HSE06's at r²SCAN's lattice, with the valence edge raised as spin–orbit coupling raises r²SCAN's. The code is our DFT code, but for the channel's lattice and spin–orbit shift and the glass's ε∞, which are VASP's.", "check_against_measurements": {"summary": "This method failed its check, against internal photoemission from one group on 12 channels and photoemission from seven groups on silicon. Between channels, a change in the insulator's conduction edge over the channel's valence edge was 0.68 eV off (root mean square), where 0.5 was allowed and predicting no change gives 0.70. A change of insulator was 0.69 eV off for electrons, against 0.64, and 0.87 for holes, against 0.92. Without silica, both were about twice as far off as predicting no change. Against internal photoemission, the conduction edges of insulators other than silica lay 0.5 eV too low on silicon, on average, and 0.5 eV too high on germanium. Barriers for holes were 0.7 eV too high on average, and Al₂O₃'s and HfO₂'s on silicon 0.9 to 2.3 eV too high. Nine of the alloy channels weren't compared, SiGe among them. The channel's gap, which the barrier for electrons subtracts, is unchecked, as are the density, the permittivity and the bonds.", "properties": {}}, "caveats": ["The potential feels no long-range field, and it sets where the ions near the interface end up, and so the interface's dipole. Melting eight pairs again in r²SCAN moved their mean barriers by up to 0.7 eV, and the standard errors leave that out.", "A stack has a gap if r²SCAN gives it over 0.3 eV at its one k-point. The others are averaged in, and the mean is unsound if they are the majority.", "By our own rule, a cell is partly crystallised if its cations' strongest Bragg peak is over half a perfect crystal's. Glassy ones have 0.15 to 0.4 of it, and some lie between.", "The hybrid's gaps of these glasses can miss those of real films by about 2 eV either way. Silica's is 9.9 eV against a measured 8.9 (Afanas'ev and Stesmans, 2000)."], "this_stack": {"electron_barrier_ev": 2.765, "hole_barrier_ev": 1.98, "r2scan_gap_at_one_k_point_ev": 1.571}, "mean_of_all_stacks": {"electron_barrier_ev": 2.639, "hole_barrier_ev": 2.106, "percent_with_a_gap": 100.0}, "partly_crystallised": false, "strongest_bragg_peak_of_the_cations": 0.245, "mean_atom_of_the_channel_faces": {"bonds_to_insulator_anions": 2.25, "bonds_to_insulator_cations": 0.0, "bonds_along_the_face": 0.0, "share_with_under_four_bonds": 0.0}, "largest_force_left_ev_angstrom": 0.143, "quench_ps": 13.8, "structure_from_learned_potential": {"lattice_angstrom": [[11.81, 0.0, 0.0], [0.0, 11.81, 0.0], [0.0, 0.0, 30.95]], "sites_fractional": [["In", 0.0329, 0.0248, 0.4921], ["In", 0.2381, 0.2745, 0.4915], ["In", 0.0128, 0.5598, 0.4821], ["In", 0.2529, 0.7508, 0.4737], ["In", 0.5129, 0.0337, 0.4888], ["In", 0.7416, 0.2458, 0.4706], ["In", 0.4932, 0.4857, 0.472], ["In", 0.7054, 0.7327, 0.4747], ["P", 0.1155, 0.3917, 0.4379], ["P", 0.3724, 0.1377, 0.4345], ["P", 0.1253, 0.8861, 0.4325], ["P", 0.3755, 0.6252, 0.4282], ["P", 0.6273, 0.3745, 0.424], ["P", 0.8862, 0.1154, 0.4357], ["P", 0.6139, 0.8893, 0.4323], ["P", 0.8685, 0.6413, 0.4307], ["In", 0.003, 0.253, 0.3853], ["In", 0.257, 0.0085, 0.3845], ["In", 0.0037, 0.7587, 0.3827], ["In", 0.2449, 0.4969, 0.3827], ["In", 0.4951, 0.2434, 0.3815], ["In", 0.753, 0.9973, 0.3836], ["In", 0.5023, 0.7558, 0.3815], ["In", 0.7563, 0.5055, 0.3813], ["P", 0.125, 0.125, 0.3339], ["P", 0.375, 0.375, 0.3339], ["P", 0.125, 0.625, 0.3339], ["P", 0.375, 0.875, 0.3339], ["P", 0.625, 0.125, 0.3339], ["P", 0.875, 0.375, 0.3339], ["P", 0.625, 0.625, 0.3339], ["P", 0.875, 0.875, 0.3339], ["In", 0.0, 0.0, 0.2862], ["In", 0.25, 0.25, 0.2862], ["In", 0.0, 0.5, 0.2862], ["In", 0.25, 0.75, 0.2862], ["In", 0.5, 0.0, 0.2862], ["In", 0.75, 0.25, 0.2862], ["In", 0.5, 0.5, 0.2862], ["In", 0.75, 0.75, 0.2862], ["P", 0.125, 0.375, 0.2385], ["P", 0.375, 0.125, 0.2385], ["P", 0.125, 0.875, 0.2385], ["P", 0.375, 0.625, 0.2385], ["P", 0.625, 0.375, 0.2385], ["P", 0.875, 0.125, 0.2385], ["P", 0.625, 0.875, 0.2385], ["P", 0.875, 0.625, 0.2385], ["In", 0.0, 0.25, 0.1908], ["In", 0.25, 0.0, 0.1908], ["In", 0.0, 0.75, 0.1908], ["In", 0.25, 0.5, 0.1908], ["In", 0.5, 0.25, 0.1908], ["In", 0.75, 0.0, 0.1908], ["In", 0.5, 0.75, 0.1908], ["In", 0.75, 0.5, 0.1908], ["P", 0.125, 0.125, 0.1431], ["P", 0.375, 0.375, 0.1431], ["P", 0.125, 0.625, 0.1431], ["P", 0.375, 0.875, 0.1431], ["P", 0.625, 0.125, 0.1431], ["P", 0.875, 0.375, 0.1431], ["P", 0.625, 0.625, 0.1431], ["P", 0.875, 0.875, 0.1431], ["In", 0.0036, 0.9969, 0.094], ["In", 0.2552, 0.247, 0.0957], ["In", 0.0093, 0.4973, 0.0958], ["In", 0.2552, 0.7439, 0.0908], ["In", 0.5036, 0.9933, 0.0967], ["In", 0.7577, 0.2426, 0.0955], ["In", 0.5009, 0.4972, 0.0928], ["In", 0.7588, 0.7408, 0.0976], ["P", 0.142, 0.3829, 0.0491], ["P", 0.381, 0.119, 0.0511], ["P", 0.1131, 0.8627, 0.0408], ["P", 0.3899, 0.6226, 0.0381], ["P", 0.6332, 0.364, 0.0459], ["P", 0.8912, 0.1317, 0.0442], ["P", 0.6277, 0.8576, 0.053], ["P", 0.8924, 0.6302, 0.0486], ["In", 0.0329, 0.2586, 0.9966], ["In", 0.2385, 0.0038, 0.0058], ["In", 0.9512, 0.778, 0.9893], ["In", 0.2595, 0.4936, 0.9927], ["In", 0.5191, 0.2276, 0.0003], ["In", 0.7479, 0.9983, 0.0124], ["In", 0.5619, 0.7144, 0.9948], ["In", 0.7909, 0.4745, 0.0094], ["O", 0.8736, 0.5827, 0.7852], ["Hf", 0.8924, 0.4497, 0.8308], ["Hf", 0.3612, 0.7627, 0.5859], ["O", 0.6478, 0.9658, 0.9018], ["Sc", 0.5482, 0.1459, 0.7558], ["Hf", 0.3022, 0.1351, 0.7079], ["Hf", 0.228, 0.7609, 0.8001], ["O", 0.594, 0.9932, 0.6301], ["O", 0.6888, 0.1109, 0.7173], ["O", 0.0026, 0.865, 0.8098], ["Hf", 0.0859, 0.9958, 0.778], ["O", 0.3695, 0.3116, 0.5947], ["O", 0.1262, 0.7139, 0.8542], ["O", 0.4657, 0.5391, 0.6267], ["O", 0.6916, 0.5942, 0.9742], ["Hf", 0.1842, 0.4727, 0.788], ["O", 0.5515, 0.4315, 0.5622], ["O", 0.7204, 0.5628, 0.5976], ["O", 0.6189, 0.5596, 0.7649], ["O", 0.6523, 0.7006, 0.9002], ["Hf", 0.0427, 0.0586, 0.6159], ["O", 0.3262, 0.0072, 0.9471], ["Hf", 0.4944, 0.266, 0.5517], ["O", 0.2511, 0.4652, 0.6295], ["Sc", 0.6272, 0.4286, 0.7199], ["Hf", 0.7884, 0.1718, 0.5761], ["O", 0.1642, 0.8592, 0.7461], ["Hf", 0.5042, 0.996, 0.9394], ["O", 0.9925, 0.6821, 0.6096], ["O", 0.4477, 0.0125, 0.8775], ["O", 0.832, 0.2799, 0.5257], ["O", 0.1299, 0.4612, 0.8601], ["O", 0.5498, 0.3334, 0.6694], ["O", 0.1541, 0.4021, 0.7292], ["Sc", 0.6153, 0.1542, 0.6572], ["O", 0.5363, 0.988, 0.7903], ["O", 0.3825, 0.7354, 0.766], ["O", 0.604, 0.1832, 0.5075], ["O", 0.204, 0.1154, 0.603], ["O", 0.3508, 0.4338, 0.7712], ["O", 0.9417, 0.7652, 0.5341], ["O", 0.7534, 0.0152, 0.5608], ["Hf", 0.7199, 0.5502, 0.9088], ["O", 0.0966, 0.882, 0.6327], ["Hf", 0.2754, 0.9586, 0.8805], ["O", 0.2982, 0.9733, 0.6865], ["O", 0.3287, 0.3124, 0.8779], ["O", 0.2677, 0.8423, 0.5357], ["Hf", 0.4457, 0.4228, 0.9028], ["O", 0.9214, 0.2503, 0.7169], ["O", 0.8115, 0.8784, 0.9714], ["Hf", 0.9165, 0.3572, 0.6626], ["O", 0.1855, 0.1066, 0.5057], ["O", 0.3545, 0.7638, 0.6574], ["Sc", 0.7199, 0.6537, 0.8061], ["O", 0.9559, 0.141, 0.5722], ["O", 0.1281, 0.3039, 0.9277], ["Sc", 0.3798, 0.2987, 0.8107], ["Sc", 0.7735, 0.8441, 0.9056], ["Hf", 0.9812, 0.6212, 0.734], ["O", 0.1535, 0.5514, 0.9431], ["O", 0.5217, 0.2008, 0.8241], ["O", 0.8059, 0.7991, 0.6177], ["O", 0.6031, 0.3114, 0.7628], ["O", 0.9555, 0.3085, 0.8724], ["Hf", 0.0168, 0.8327, 0.8769], ["O", 0.5324, 0.8251, 0.7041], ["O", 0.8072, 0.3152, 0.8092], ["O", 0.0502, 0.2136, 0.6472], ["Hf", 0.9408, 0.8106, 0.6566], ["O", 0.1475, 0.117, 0.7365], ["O", 0.7497, 0.048, 0.8141], ["Hf", 0.8349, 0.9022, 0.805], ["O", 0.3966, 0.5835, 0.9059], ["O", 0.8105, 0.766, 0.8454], ["Sc", 0.8548, 0.1783, 0.8428], ["Hf", 0.1195, 0.2621, 0.8584], ["O", 0.2117, 0.6844, 0.5978], ["Hf", 0.1866, 0.2994, 0.6154], ["Hf", 0.5383, 0.8309, 0.7697], ["Sc", 0.6415, 0.3366, 0.8281], ["O", 0.0943, 0.6939, 0.6845], ["O", 0.6092, 0.4238, 0.9163], ["O", 0.9183, 0.0035, 0.7541], ["Hf", 0.0925, 0.7779, 0.5616], ["O", 0.9245, 0.3937, 0.9747], ["O", 0.7561, 0.4175, 0.6776], ["Sc", 0.3674, 0.4805, 0.5758], ["O", 0.7008, 0.2025, 0.8701], ["Hf", 0.6047, 0.0681, 0.8496], ["Sc", 0.026, 0.4429, 0.9217], ["Sc", 0.0708, 0.275, 0.7522], ["Sc", 0.2038, 0.8274, 0.6831], ["O", 0.3363, 0.799, 0.8637], ["Hf", 0.8476, 0.6655, 0.5729], ["O", 0.4111, 0.6324, 0.5479], ["O", 0.9347, 0.7505, 0.9239], ["O", 0.7909, 0.1597, 0.6448], ["O", 0.4585, 0.1824, 0.9402], ["O", 0.1351, 0.6634, 0.5111], ["Sc", 0.3958, 0.411, 0.668], ["O", 0.9303, 0.9862, 0.6627], ["O", 0.9715, 0.507, 0.6869], ["O", 0.4923, 0.8218, 0.9464], ["O", 0.8353, 0.3458, 0.6036], ["O", 0.8938, 0.7528, 0.7134], ["O", 0.4884, 0.4359, 0.8365], ["O", 0.6036, 0.0697, 0.9862], ["O", 0.3877, 0.3751, 0.5108], ["Sc", 0.2211, 0.597, 0.8826], ["O", 0.4758, 0.0904, 0.692], ["O", 0.6116, 0.5951, 0.4976], ["O", 0.1771, 0.1574, 0.984], ["Hf", 0.4504, 0.5687, 0.7826], ["O", 0.1444, 0.3258, 0.5507], ["O", 0.7067, 0.8134, 0.7736], ["Sc", 0.1092, 0.5693, 0.6388], ["O", 0.5419, 0.7086, 0.8212], ["O", 0.4648, 0.5352, 0.7108], ["O", 0.5351, 0.7596, 0.6093], ["O", 0.2965, 0.5957, 0.8209], ["O", 0.6233, 0.2337, 0.5956], ["O", 0.1252, 0.6325, 0.7703], ["O", 0.2049, 0.2942, 0.8042], ["O", 0.2112, 0.941, 0.8201], ["O", 0.2888, 0.2685, 0.6714], ["Sc", 0.4802, 0.7288, 0.8851], ["O", 0.8838, 0.9523, 0.8728], ["Sc", 0.9643, 0.3641, 0.558], ["Hf", 0.6561, 0.8902, 0.5803], ["O", 0.1345, 0.9065, 0.9102], ["Hf", 0.8515, 0.0991, 0.7042], ["O", 0.3599, 0.3718, 0.9608], ["O", 0.2128, 0.1272, 0.8826], ["O", 0.3815, 0.185, 0.7597], ["O", 0.3996, 0.1206, 0.5398], ["O", 0.7198, 0.5033, 0.8435], ["Hf", 0.269, 0.0214, 0.5556], ["Hf", 0.2851, 0.2098, 0.9338], ["O", 0.9281, 0.5228, 0.5405], ["O", 0.0311, 0.1442, 0.8176], ["O", 0.0412, 0.4134, 0.6172], ["O", 0.8869, 0.5187, 0.8952], ["Hf", 0.453, 0.932, 0.6601], ["O", 0.7098, 0.7452, 0.5438], ["O", 0.5387, 0.9117, 0.5362], ["Sc", 0.584, 0.6134, 0.5619], ["Sc", 0.4909, 0.6694, 0.6689], ["Sc", 0.6714, 0.4062, 0.6172], ["O", 0.3642, 0.9336, 0.6023], ["O", 0.0172, 0.4058, 0.7907], ["O", 0.0838, 0.9557, 0.5551]]}, "structure_after_r2scan": {"lattice_angstrom": [[11.81, 0.0, 0.0], [0.0, 11.81, 0.0], [0.0, 0.0, 30.95]], "sites_fractional": [["In", 0.0109, 0.0355, 0.5004], ["In", 0.2298, 0.2679, 0.4891], ["In", 0.0052, 0.5579, 0.4786], ["In", 0.2484, 0.754, 0.4696], ["In", 0.5055, 0.0297, 0.487], ["In", 0.7348, 0.2439, 0.4686], ["In", 0.4883, 0.4842, 0.4735], ["In", 0.7049, 0.7336, 0.4729], ["P", 0.1108, 0.3903, 0.4363], ["P", 0.3657, 0.1356, 0.4342], ["P", 0.1139, 0.892, 0.434], ["P", 0.3737, 0.6236, 0.4275], ["P", 0.6208, 0.3758, 0.4238], ["P", 0.8811, 0.114, 0.4354], ["P", 0.6116, 0.89, 0.4313], ["P", 0.8633, 0.6413, 0.428], ["In", 0.0002, 0.2507, 0.3853], ["In", 0.2511, 0.0048, 0.3851], ["In", 0.0041, 0.76, 0.383], ["In", 0.2436, 0.4957, 0.3825], ["In", 0.492, 0.241, 0.3818], ["In", 0.7515, 0.9964, 0.3832], ["In", 0.5011, 0.7539, 0.3815], ["In", 0.7527, 0.5025, 0.3808], ["P", 0.125, 0.125, 0.3339], ["P", 0.375, 0.375, 0.3339], ["P", 0.125, 0.625, 0.3339], ["P", 0.375, 0.875, 0.3339], ["P", 0.625, 0.125, 0.3339], ["P", 0.875, 0.375, 0.3339], ["P", 0.625, 0.625, 0.3339], ["P", 0.875, 0.875, 0.3339], ["In", 0.0, 0.0, 0.2862], ["In", 0.25, 0.25, 0.2862], ["In", 0.0, 0.5, 0.2862], ["In", 0.25, 0.75, 0.2862], ["In", 0.5, 0.0, 0.2862], ["In", 0.75, 0.25, 0.2862], ["In", 0.5, 0.5, 0.2862], ["In", 0.75, 0.75, 0.2862], ["P", 0.125, 0.375, 0.2385], ["P", 0.375, 0.125, 0.2385], ["P", 0.125, 0.875, 0.2385], ["P", 0.375, 0.625, 0.2385], ["P", 0.625, 0.375, 0.2385], ["P", 0.875, 0.125, 0.2385], ["P", 0.625, 0.875, 0.2385], ["P", 0.875, 0.625, 0.2385], ["In", 0.0, 0.25, 0.1908], ["In", 0.25, 0.0, 0.1908], ["In", 0.0, 0.75, 0.1908], ["In", 0.25, 0.5, 0.1908], ["In", 0.5, 0.25, 0.1908], ["In", 0.75, 0.0, 0.1908], ["In", 0.5, 0.75, 0.1908], ["In", 0.75, 0.5, 0.1908], ["P", 0.125, 0.125, 0.1431], ["P", 0.375, 0.375, 0.1431], ["P", 0.125, 0.625, 0.1431], ["P", 0.375, 0.875, 0.1431], ["P", 0.625, 0.125, 0.1431], ["P", 0.875, 0.375, 0.1431], ["P", 0.625, 0.625, 0.1431], ["P", 0.875, 0.875, 0.1431], ["In", 0.0015, 0.998, 0.0929], ["In", 0.2527, 0.2488, 0.0955], ["In", 0.0078, 0.4988, 0.0947], ["In", 0.2516, 0.7475, 0.0903], ["In", 0.5032, 0.9923, 0.097], ["In", 0.7562, 0.2441, 0.0947], ["In", 0.4998, 0.4977, 0.0926], ["In", 0.7581, 0.7418, 0.0972], ["P", 0.1385, 0.3818, 0.0471], ["P", 0.3731, 0.1124, 0.0519], ["P", 0.1061, 0.863, 0.0387], ["P", 0.3887, 0.6261, 0.0385], ["P", 0.6276, 0.3618, 0.0446], ["P", 0.8879, 0.1328, 0.042], ["P", 0.6261, 0.8581, 0.0521], ["P", 0.8889, 0.6315, 0.0466], ["In", 0.0271, 0.2612, 0.9933], ["In", 0.2314, 0.0061, 0.0024], ["In", 0.9416, 0.7794, 0.9858], ["In", 0.2536, 0.5034, 0.9931], ["In", 0.5131, 0.2147, 0.0027], ["In", 0.7432, 0.9985, 0.0102], ["In", 0.5596, 0.7149, 0.9938], ["In", 0.7847, 0.4754, 0.0085], ["O", 0.8732, 0.565, 0.7812], ["Hf", 0.875, 0.4426, 0.8312], ["Hf", 0.3544, 0.7633, 0.5828], ["O", 0.6255, 0.9546, 0.8953], ["Sc", 0.5384, 0.1507, 0.7531], ["Hf", 0.2907, 0.1357, 0.7054], ["Hf", 0.2207, 0.7684, 0.8003], ["O", 0.5822, 0.9933, 0.6276], ["O", 0.6775, 0.1167, 0.714], ["O", 0.9877, 0.875, 0.8079], ["Hf", 0.0753, 0.999, 0.776], ["O", 0.3652, 0.3096, 0.5936], ["O", 0.1174, 0.7287, 0.8545], ["O", 0.4651, 0.5342, 0.6225], ["O", 0.6823, 0.5888, 0.9712], ["Hf", 0.1696, 0.4827, 0.795], ["O", 0.543, 0.4317, 0.555], ["O", 0.7145, 0.5613, 0.593], ["O", 0.6068, 0.5726, 0.7592], ["O", 0.6468, 0.701, 0.897], ["Hf", 0.0363, 0.052, 0.6159], ["O", 0.3177, 0.9677, 0.946], ["Hf", 0.4863, 0.2639, 0.5483], ["O", 0.2445, 0.4647, 0.6239], ["Sc", 0.6153, 0.4325, 0.717], ["Hf", 0.7819, 0.1705, 0.5739], ["O", 0.1531, 0.8611, 0.746], ["Hf", 0.4895, 0.9921, 0.9378], ["O", 0.986, 0.6937, 0.608], ["O", 0.4295, 0.0263, 0.877], ["O", 0.8305, 0.2745, 0.5232], ["O", 0.1236, 0.4794, 0.8628], ["O", 0.5415, 0.331, 0.6662], ["O", 0.0944, 0.4398, 0.7362], ["Sc", 0.6039, 0.1565, 0.6539], ["O", 0.52, 0.987, 0.7864], ["O", 0.3711, 0.7378, 0.7635], ["O", 0.593, 0.1835, 0.5034], ["O", 0.1969, 0.1139, 0.6019], ["O", 0.3262, 0.4454, 0.769], ["O", 0.9327, 0.7617, 0.5296], ["O", 0.7331, 0.0189, 0.556], ["Hf", 0.7102, 0.5509, 0.906], ["O", 0.0854, 0.8866, 0.6419], ["Hf", 0.2589, 0.9678, 0.8806], ["O", 0.2912, 0.97, 0.6873], ["O", 0.3308, 0.3189, 0.8743], ["O", 0.2634, 0.8413, 0.5318], ["Hf", 0.4349, 0.4385, 0.8982], ["O", 0.9143, 0.2565, 0.7143], ["O", 0.8008, 0.879, 0.9676], ["Hf", 0.9057, 0.3601, 0.6587], ["O", 0.1737, 0.1022, 0.5054], ["O", 0.3475, 0.7615, 0.6534], ["Sc", 0.7206, 0.6529, 0.8001], ["O", 0.9464, 0.1146, 0.5662], ["O", 0.1152, 0.3162, 0.9259], ["Sc", 0.3679, 0.3049, 0.8066], ["Sc", 0.7579, 0.8446, 0.9023], ["Hf", 0.9927, 0.6034, 0.7298], ["O", 0.1463, 0.568, 0.9447], ["O", 0.5092, 0.2037, 0.8199], ["O", 0.7917, 0.8017, 0.6152], ["O", 0.5891, 0.3191, 0.7609], ["O", 0.934, 0.2967, 0.8755], ["Hf", 0.0004, 0.8421, 0.8738], ["O", 0.5234, 0.8218, 0.7008], ["O", 0.7893, 0.3083, 0.8108], ["O", 0.0343, 0.2105, 0.6418], ["Hf", 0.9256, 0.8168, 0.6549], ["O", 0.1365, 0.1247, 0.7349], ["O", 0.7297, 0.0536, 0.8097], ["Hf", 0.8204, 0.9107, 0.8013], ["O", 0.3909, 0.5989, 0.904], ["O", 0.8031, 0.7704, 0.841], ["Sc", 0.8352, 0.1687, 0.8475], ["Hf", 0.0952, 0.2632, 0.8553], ["O", 0.2027, 0.6843, 0.5933], ["Hf", 0.1773, 0.2964, 0.612], ["Hf", 0.5299, 0.8295, 0.7668], ["Sc", 0.627, 0.3367, 0.8283], ["O", 0.1189, 0.6664, 0.686], ["O", 0.5981, 0.4229, 0.9083], ["O", 0.906, 0.0075, 0.7502], ["Hf", 0.0862, 0.77, 0.5553], ["O", 0.9202, 0.4007, 0.9738], ["O", 0.744, 0.4182, 0.6736], ["Sc", 0.3605, 0.4782, 0.5718], ["O", 0.6793, 0.1953, 0.8712], ["Hf", 0.5842, 0.067, 0.8465], ["Sc", 0.0217, 0.459, 0.9223], ["Sc", 0.0559, 0.2793, 0.7541], ["Sc", 0.1979, 0.8195, 0.6852], ["O", 0.3261, 0.8078, 0.8632], ["Hf", 0.839, 0.67, 0.5715], ["O", 0.403, 0.6305, 0.5448], ["O", 0.9221, 0.7528, 0.9199], ["O", 0.7807, 0.1658, 0.642], ["O", 0.4286, 0.1705, 0.9467], ["O", 0.13, 0.6611, 0.5054], ["Sc", 0.389, 0.4084, 0.663], ["O", 0.9074, 0.9905, 0.6587], ["O", 0.9546, 0.5154, 0.6757], ["O", 0.4944, 0.8183, 0.9453], ["O", 0.8275, 0.3459, 0.5996], ["O", 0.9054, 0.7421, 0.7098], ["O", 0.4774, 0.4464, 0.8309], ["O", 0.5993, 0.0662, 0.9814], ["O", 0.3751, 0.3723, 0.5089], ["Sc", 0.2159, 0.6192, 0.885], ["O", 0.4639, 0.0946, 0.6881], ["O", 0.6076, 0.5984, 0.4947], ["O", 0.1733, 0.16, 0.9791], ["Hf", 0.438, 0.5722, 0.781], ["O", 0.1348, 0.32, 0.5474], ["O", 0.6994, 0.8161, 0.769], ["Sc", 0.1031, 0.5695, 0.6343], ["O", 0.5339, 0.7134, 0.8186], ["O", 0.4537, 0.5299, 0.7067], ["O", 0.5275, 0.7555, 0.6056], ["O", 0.2891, 0.604, 0.8228], ["O", 0.6165, 0.2357, 0.5915], ["O", 0.1155, 0.6407, 0.7747], ["O", 0.1968, 0.297, 0.8028], ["O", 0.1991, 0.9478, 0.8187], ["O", 0.2692, 0.2749, 0.6714], ["Sc", 0.4756, 0.7399, 0.8827], ["O", 0.8633, 0.9643, 0.869], ["Sc", 0.9575, 0.3687, 0.555], ["Hf", 0.6437, 0.8911, 0.578], ["O", 0.1105, 0.9244, 0.9074], ["Hf", 0.84, 0.1062, 0.7016], ["O", 0.3476, 0.3889, 0.9545], ["O", 0.2034, 0.1385, 0.8816], ["O", 0.3714, 0.1926, 0.7553], ["O", 0.3902, 0.1202, 0.5376], ["O", 0.7081, 0.5084, 0.8396], ["Hf", 0.2629, 0.0188, 0.5543], ["Hf", 0.2737, 0.2335, 0.9308], ["O", 0.9246, 0.5267, 0.5383], ["O", 0.0184, 0.1434, 0.8153], ["O", 0.0359, 0.4091, 0.6136], ["O", 0.8752, 0.5163, 0.8931], ["Hf", 0.4427, 0.9321, 0.6591], ["O", 0.7031, 0.748, 0.5414], ["O", 0.5221, 0.9058, 0.5346], ["Sc", 0.5768, 0.6148, 0.5589], ["Sc", 0.4822, 0.6668, 0.666], ["Sc", 0.6617, 0.4069, 0.6141], ["O", 0.3547, 0.9329, 0.601], ["O", 0.0144, 0.3782, 0.805], ["O", 0.082, 0.945, 0.5586]]}, "definitions": "The barrier for holes is the channel's valence edge less the insulator's, and that for electrons is the insulator's conduction edge less the channel's. By our own rule, the glass's valence edge passes over one filled level for every 20 anions, which in oxides usually puts it 0.2 to 0.7 eV under the highest, and with nitrogen can put it further. Its conduction edge passes over up to as many empty levels that are spread over fewer than ten atoms.", "run_times": ["r²SCAN and HSE06 on the channel's crystal in our DFT code (8 atoms): 28 s on 16 vCPUs (AMD EPYC).", "melt, quench and vibrations of the glass with PET-MAD, 6 runs (98 atoms): 1,134 to 1,281 s each on 4 vCPUs (Intel Xeon).", "r²SCAN relaxation of the glass in our DFT code, 6 runs (98 atoms): 154 to 332 s each on 16 vCPUs (AMD EPYC, Intel Xeon).", "levels of the glass in our DFT code, once with HSE06 and twice with dielectric-dependent PBE0, 6 runs (98 atoms): 350 to 711 s each on 16 vCPUs (AMD EPYC, Intel Xeon).", "melt and quench of the insulator on the channel with PET-MAD, 10 runs (240 atoms): 952 to 1,344 s each on 16 vCPUs (AMD EPYC, Intel Xeon).", "r²SCAN relaxation of the stack in our DFT code, 10 runs (240 atoms): 275 to 508 s each on 16 vCPUs (AMD EPYC, Intel Xeon)."]}